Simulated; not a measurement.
{"subject": "A step of wet etching: the Si–O bond of SiF₃–OSi(OH)₃, attacked in water by F⁻, with 2 further water molecules", "context": "The cluster is a free molecule that stands for one site of SiO₂, with no lattice to hold it. The etchant is met in ammonium fluoride and buffered HF. Clusters and etchants are crossed systematically, so this needn't be a workable etch, and one step's rate isn't a film's etch rate.", "cluster_smiles": "O[Si](O)(O)[O:2][Si:1](F)(F)F", "etchant_smiles": "[F-:3]", "numbered_atoms": "1 is the centre, 2 leaves it, and 3 or an atom like it attacks. Protons on N, O, S and halogens are free to move, so the names are of the starting forms.", "total_charge": -1, "method": {"search": "A learned potential (OrbMol-v2), with a correction for the solvent that we fitted to DFT, searched at random for the complexes, intermediates and saddles, with protons passing directly or by way of the other molecules. It kept only paths on which the named etchant breaks the named bond, though a water may bind the centre too, and which leave the cluster's other bonds whole. So an attack by another of the molecules, on another bond or on a capping group may be faster. Most of that search ran on a quicker network that we taught to copy the potential, which then refined the lowest. All structures are closed shells, so no path by way of radicals, or of the solid's own electrons and holes, was searched.", "structures_and_vibrations": "B3LYP-D4 in PySCF, in a C-PCM continuum of water with SMD's radii (but at least 2 Å for metals), then converged the lowest candidates, followed each saddle downhill to both its ends by relaxations in short steps, and gave the vibrations, by differences of its forces. Its basis is def2-SVP on H to F, and def2-TZVP on heavier atoms without the main groups' f functions, with diffuse functions on N, chalcogens and halogens. Every structure, vibration and energy here is from DFT or beyond. ", "energies": "Final energies are single points by PySCF, in the def2-TZVPD basis with density fitting, in SMD's continuum of water at 25 °C, with SMD18's radii for Br and I and at least 2 Å for each metal. Elements past Kr have def2's scalar-relativistic core potentials, and there is no other relativity, no spin–orbit coupling and no counterpoise correction. The second continuum is C-PCM, with 1.2 times the van der Waals radii (1.32 Å for H, and at least 2.4 Å for metals) and no surface tensions. The values in a vacuum are on the same structures. There most ions with two or more negative charges don't bind their last electrons, which only the basis holds in. CCSD(T) is a composite estimate of its basis limit in a vacuum, with ωB97M-V's solvation energy added: Hartree–Fock in quadruple zeta, MP2's correlation extrapolated from triple and quadruple zeta (both by PySCF), and Psi4's DLPNO-CCSD(T) less its local MP2 in triple zeta, with its normal cut-offs, but for a tight one on pairs and looser ones on triples. The bases are jun-cc-pV(n+d)Z for H, B to F and Al to Cl, cc-pwCVnZ for the d block, and aug-cc-pwCVnZ less its highest diffuse shell for the heavier p block, with core potentials from Cu on. The d block's outer cores and the heavier p block's d shells are correlated, and other cores are frozen. On 14 small reactions of ours, the local approximation was 0.014 eV (0.6% of their mean size) from canonical CCSD(T) on average, and at most 0.04 eV (3%), and bound every complex a little too weakly.", "charges_and_bond_orders": "Charges, Wiberg's bond orders (both in intrinsic atomic orbitals) and frontier levels are ωB97M-V's in SMD. Atoms are numbered by their lines in that point's own structure, and angles are in degrees.", "free_energies": "A free energy adds to each method's energy the zero-point and thermal terms of a rigid rotor and harmonic oscillator, with Grimme's free-rotor entropy for soft modes, at 1 mol/L. Each state is the lowest arrangement that was found for it, with no symmetry number or entropy of conformers, so values are for one bond. Changes of conformer and of hydrogen bonds, the moves of protons away from an intermediate's centre or within the reactants' and products' complexes, and a metal's uptake of water are all taken to be fast.", "barriers_and_rates": "The barrier is the largest rise in free energy along the path, from the separate reactants, their complex, or any intermediate that is reached before that rise's top. B3LYP-D4, with estimated thermal terms, judges which minima off the path are so reached. But where such a minimum seemed deep enough to raise the barrier, and its way in lay within about 30 kJ/mol of that top, ωB97M-V at 25 °C settles it for all methods. Every method's barrier is along the path that is lowest by ωB97M-V, which needn't be its own lowest. Rates are Eyring's, with no tunnelling or recrossing. The continuum is that of pure water at 25 °C at every temperature, which is a rough stand-in for a hot or concentrated bath, and its own entropy is counted in the energy. Bringing molecules together costs a gas's entropy here, so a barrier from the separate reactants probably grows too fast with temperature, by roughly 15 kJ/mol in 100 K, and these rates give no reliable activation energy."}, "known_errors": "These calculations missed their check against measurements, in every method. On 31 measured rates of molecules in water, ωB97M-V's barriers are 13 kJ/mol (17%) off on average, which is over a hundredfold in rate. It orders 49 of 53 clearly different pairs of molecules' rates rightly, but its differences are about as far off as the measured ones are large. Against 19 etch rates of Si, Ge and their compounds, each taken as one site's barrier, it's 27 kJ/mol (30%) off, and orders only 16 of 21 clear pairs rightly, so it doesn't predict selectivities. Its 22 activation energies are 30 kJ/mol (51%) too low on average. No molecule tested an oxidation, fluoride's attack on Si, or any bond of Si or Ge but Si–O, and nothing tested HfO₂, ZrO₂, a low-k film or any III–V compound but AlN. For Si–O bonds, ωB97M-V's barriers are 13 kJ/mol (19%) too high on average for four methylsiloxanes with H₃O⁺ and OH⁻, but 30 (30%) too low against six etch rates of silica. In our own tests, three new searches in place of the one, with an earlier and less thorough way of following them up, moved 102 barriers by 4 kJ/mol (6%) on average, 13 of them by over 10, and by at most 26. Converging and vibrating the structures again in a triple-zeta basis on every atom moved 21 smaller cases' barriers by 1.2 kJ/mol (1.4%) on average, and by at most 4. The forces leave out the grid's response. Adding it, on a finer grid, moved 34 structures' free energies by 0.3 kJ/mol on average (0.4% of a typical barrier), and by at most 3.", "separate_reactants": {"about": "The zero of every level is the cluster alone at 1 mol/L, and the etchant together with its waters at 1 mol/L, each in the continuum.", "cluster": {"centre": "Si6", "centre's_charge": 2.16, "centre's_neighbours": [{"atoms": "Si6–O5", "group": "O(Si), which leaves", "length_ang": 1.58, "bond_order": 0.79, "charge": -1.03, "hydrogen_bonds_accepted": 0}, {"atoms": "Si6–F7", "group": "F", "length_ang": 1.584, "bond_order": 0.66, "charge": -0.57, "hydrogen_bonds_accepted": 0, "angle_from_the_leaving_atom": 112}, {"atoms": "Si6–F8", "group": "F", "length_ang": 1.582, "bond_order": 0.67, "charge": -0.57, "hydrogen_bonds_accepted": 0, "angle_from_the_leaving_atom": 111}, {"atoms": "Si6–F9", "group": "F", "length_ang": 1.584, "bond_order": 0.66, "charge": -0.57, "hydrogen_bonds_accepted": 0, "angle_from_the_leaving_atom": 112}], "highest_filled_eV": -11.769, "lowest_empty_eV": 0.443, "imaginary_modes_counted_as_real_per_cm": ["36i"]}, "etchant_with_its_waters": {"molecules": "F⁻ + 2 H₂O", "highest_filled_eV": -10.877, "imaginary_modes_counted_as_real_per_cm": ["32i"]}}, "mechanism": "associative: the centre takes a new group, and the bond breaks afterwards", "lowest_path_found": [{"point": "the reactants' complex", "molecules": "Si₂H₃O₄F₃ + F⁻ + 2 H₂O", "free_energy_at_25_C_kJ_per_mol": {"ωB97M-V": -2.0, "PBE0-D3(BJ)": -4.1, "r²SCAN-D4": -12.0, "LC-ωPBE-D3(BJ)": 3.0, "CCSD(T)": 2.6, "ωB97M-V in C-PCM": -5.7}, "energy_without_thermal_terms_by_ωB97M-V_kJ_per_mol": -66.3, "centre": "Si6", "centre's_charge": 2.13, "centre's_neighbours": [{"atoms": "Si6–O5", "group": "O(Si), which leaves", "length_ang": 1.577, "bond_order": 0.81, "charge": -1.02, "hydrogen_bonds_accepted": 0}, {"atoms": "Si6–F7", "group": "F", "length_ang": 1.585, "bond_order": 0.66, "charge": -0.57, "hydrogen_bonds_accepted": 0, "angle_from_the_leaving_atom": 115}, {"atoms": "Si6–F8", "group": "F", "length_ang": 1.596, "bond_order": 0.64, "charge": -0.58, "hydrogen_bonds_accepted": 0, "angle_from_the_leaving_atom": 108}, {"atoms": "Si6–F9", "group": "F", "length_ang": 1.586, "bond_order": 0.66, "charge": -0.57, "hydrogen_bonds_accepted": 0, "angle_from_the_leaving_atom": 115}], "imaginary_modes_counted_as_real_per_cm": ["10i"]}, {"point": "held point 1", "what": "No lower saddle was found for this part, in which Si6–F10 forms. In its place this is the structure relaxed with Si6–F10 held apart, from which DFT falls to the bonded side when it's let go.", "force_left_on_that_bond_eV_per_ang": 0.02, "free_energy_at_25_C_kJ_per_mol": {"ωB97M-V": 3.2, "PBE0-D3(BJ)": 1.7, "r²SCAN-D4": -6.6, "LC-ωPBE-D3(BJ)": 8.8, "CCSD(T)": 8.2, "ωB97M-V in C-PCM": -0.4}, "energy_without_thermal_terms_by_ωB97M-V_kJ_per_mol": -66.8, "centre": "Si6", "centre's_charge": 2.12, "centre's_neighbours": [{"atoms": "Si6–O5", "group": "O(Si), which leaves", "length_ang": 1.579, "bond_order": 0.8, "charge": -1.02, "hydrogen_bonds_accepted": 0}, {"atoms": "Si6–F7", "group": "F", "length_ang": 1.586, "bond_order": 0.66, "charge": -0.57, "hydrogen_bonds_accepted": 0, "angle_from_the_leaving_atom": 116}, {"atoms": "Si6–F8", "group": "F", "length_ang": 1.585, "bond_order": 0.66, "charge": -0.57, "hydrogen_bonds_accepted": 0, "angle_from_the_leaving_atom": 116}, {"atoms": "Si6–F9", "group": "F", "length_ang": 1.598, "bond_order": 0.64, "charge": -0.58, "hydrogen_bonds_accepted": 0, "angle_from_the_leaving_atom": 107}, {"atoms": "Si6–F10", "group": "F", "length_ang": 2.829, "bond_order": 0.07, "charge": -0.7, "hydrogen_bonds_accepted": 2, "angle_from_the_leaving_atom": 79}]}, {"point": "intermediate 1", "what": "an adduct", "molecules": "Si₂H₃O₄F₄⁻ + 2 H₂O", "free_energy_at_25_C_kJ_per_mol": {"ωB97M-V": -53.1, "PBE0-D3(BJ)": -48.0, "r²SCAN-D4": -55.1, "LC-ωPBE-D3(BJ)": -45.4, "CCSD(T)": -50.0, "ωB97M-V in C-PCM": -54.5}, "energy_without_thermal_terms_by_ωB97M-V_kJ_per_mol": -125.5, "centre": "Si6", "centre's_charge": 2.05, "centre's_neighbours": [{"atoms": "Si6–O5", "group": "O(Si), which leaves", "length_ang": 1.634, "bond_order": 0.7, "charge": -1.03, "hydrogen_bonds_accepted": 0}, {"atoms": "Si6–F7", "group": "F", "length_ang": 1.679, "bond_order": 0.54, "charge": -0.64, "hydrogen_bonds_accepted": 0, "angle_from_the_leaving_atom": 93}, {"atoms": "Si6–F8", "group": "F", "length_ang": 1.633, "bond_order": 0.6, "charge": -0.6, "hydrogen_bonds_accepted": 0, "angle_from_the_leaving_atom": 120}, {"atoms": "Si6–F9", "group": "F", "length_ang": 1.633, "bond_order": 0.6, "charge": -0.6, "hydrogen_bonds_accepted": 0, "angle_from_the_leaving_atom": 120}, {"atoms": "Si6–F10", "group": "F", "length_ang": 1.747, "bond_order": 0.46, "charge": -0.6, "hydrogen_bonds_accepted": 2, "angle_from_the_leaving_atom": 92}]}, {"point": "saddle 1", "what": "Between the two ends of its descents, Si6–O12 forms.", "unstable_mode_per_cm": "71i", "that_mode_mostly_changes": ["Si6–O12"], "free_energy_at_25_C_kJ_per_mol": {"ωB97M-V": -32.6, "PBE0-D3(BJ)": -22.2, "r²SCAN-D4": -32.0, "LC-ωPBE-D3(BJ)": -22.9, "CCSD(T)": -26.0, "ωB97M-V in C-PCM": -35.1}, "energy_without_thermal_terms_by_ωB97M-V_kJ_per_mol": -102.3, "centre": "Si6", "centre's_charge": 2.03, "centre's_neighbours": [{"atoms": "Si6–O5", "group": "O(Si), which leaves", "length_ang": 1.665, "bond_order": 0.65, "charge": -1.03, "hydrogen_bonds_accepted": 0}, {"atoms": "Si6–F7", "group": "F", "length_ang": 1.681, "bond_order": 0.54, "charge": -0.64, "hydrogen_bonds_accepted": 0, "angle_from_the_leaving_atom": 91}, {"atoms": "Si6–F8", "group": "F", "length_ang": 1.632, "bond_order": 0.58, "charge": -0.61, "hydrogen_bonds_accepted": 0, "angle_from_the_leaving_atom": 105}, {"atoms": "Si6–F9", "group": "F", "length_ang": 1.659, "bond_order": 0.57, "charge": -0.62, "hydrogen_bonds_accepted": 0, "angle_from_the_leaving_atom": 152}, {"atoms": "Si6–F10", "group": "F", "length_ang": 1.707, "bond_order": 0.5, "charge": -0.61, "hydrogen_bonds_accepted": 1, "angle_from_the_leaving_atom": 89}, {"atoms": "Si6–O12", "group": "OH₂", "length_ang": 2.847, "bond_order": 0.07, "charge": -0.73, "hydrogen_bonds_accepted": 1, "angle_from_the_leaving_atom": 79}]}, {"point": "intermediate 2", "what": "an adduct", "molecules": "Si₂H₅O₅F₄⁻ + H₂O", "free_energy_at_25_C_kJ_per_mol": {"ωB97M-V": -44.7, "PBE0-D3(BJ)": -32.2, "r²SCAN-D4": -44.1, "LC-ωPBE-D3(BJ)": -36.5, "CCSD(T)": -34.5, "ωB97M-V in C-PCM": -46.0}, "energy_without_thermal_terms_by_ωB97M-V_kJ_per_mol": -124.8, "centre": "Si6", "centre's_charge": 1.98, "centre's_neighbours": [{"atoms": "Si6–O5", "group": "O(Si), which leaves", "length_ang": 1.73, "bond_order": 0.56, "charge": -1.04, "hydrogen_bonds_accepted": 0}, {"atoms": "Si6–F7", "group": "F", "length_ang": 1.698, "bond_order": 0.51, "charge": -0.65, "hydrogen_bonds_accepted": 0, "angle_from_the_leaving_atom": 172}, {"atoms": "Si6–F8", "group": "F", "length_ang": 1.683, "bond_order": 0.53, "charge": -0.64, "hydrogen_bonds_accepted": 0, "angle_from_the_leaving_atom": 95}, {"atoms": "Si6–F9", "group": "F", "length_ang": 1.69, "bond_order": 0.51, "charge": -0.65, "hydrogen_bonds_accepted": 0, "angle_from_the_leaving_atom": 91}, {"atoms": "Si6–F10", "group": "F", "length_ang": 1.724, "bond_order": 0.48, "charge": -0.64, "hydrogen_bonds_accepted": 1, "angle_from_the_leaving_atom": 91}, {"atoms": "Si6–O12", "group": "OH₂", "length_ang": 1.927, "bond_order": 0.37, "charge": -0.7, "hydrogen_bonds_accepted": 0, "angle_from_the_leaving_atom": 87}]}, {"point": "saddle 2", "what": "Between the two ends of its descents, H16 moves from O12 to O11 and H18 moves from O11 to O5.", "unstable_mode_per_cm": "488i", "that_mode_mostly_changes": ["O5–H18", "O11–H18"], "free_energy_at_25_C_kJ_per_mol": {"ωB97M-V": -6.8, "PBE0-D3(BJ)": 0.8, "r²SCAN-D4": -16.7, "LC-ωPBE-D3(BJ)": -2.4, "CCSD(T)": 9.6, "ωB97M-V in C-PCM": -5.8}, "energy_without_thermal_terms_by_ωB97M-V_kJ_per_mol": -80.2, "centre": "Si6", "centre's_charge": 1.96, "centre's_neighbours": [{"atoms": "Si6–O5", "group": "O(Si), which leaves", "length_ang": 1.871, "bond_order": 0.42, "charge": -0.96, "hydrogen_bonds_accepted": 1}, {"atoms": "Si6–F7", "group": "F", "length_ang": 1.713, "bond_order": 0.49, "charge": -0.63, "hydrogen_bonds_accepted": 0, "angle_from_the_leaving_atom": 87}, {"atoms": "Si6–F8", "group": "F", "length_ang": 1.726, "bond_order": 0.48, "charge": -0.63, "hydrogen_bonds_accepted": 1, "angle_from_the_leaving_atom": 89}, {"atoms": "Si6–F9", "group": "F", "length_ang": 1.687, "bond_order": 0.51, "charge": -0.65, "hydrogen_bonds_accepted": 0, "angle_from_the_leaving_atom": 89}, {"atoms": "Si6–F10", "group": "F", "length_ang": 1.69, "bond_order": 0.53, "charge": -0.65, "hydrogen_bonds_accepted": 0, "angle_from_the_leaving_atom": 177}, {"atoms": "Si6–O12", "group": "OH", "length_ang": 1.773, "bond_order": 0.54, "charge": -0.88, "hydrogen_bonds_accepted": 1, "angle_from_the_leaving_atom": 90}], "other_changing_bonds": [{"atoms": "O5–H18", "length_ang": 1.295, "bond_order": 0.33}, {"atoms": "O11–H16", "length_ang": 1.046, "bond_order": 0.62}, {"atoms": "O11–H18", "length_ang": 1.135, "bond_order": 0.49}, {"atoms": "O12–H16", "length_ang": 1.501, "bond_order": 0.21}]}, {"point": "intermediate 3", "what": "an adduct", "molecules": "Si₂H₅O₅F₄⁻ + H₂O", "free_energy_at_25_C_kJ_per_mol": {"ωB97M-V": -23.5, "PBE0-D3(BJ)": -13.1, "r²SCAN-D4": -24.3, "LC-ωPBE-D3(BJ)": -13.7, "CCSD(T)": -13.6, "ωB97M-V in C-PCM": -25.6}, "energy_without_thermal_terms_by_ωB97M-V_kJ_per_mol": -100.6, "centre": "Si6", "centre's_charge": 2.0, "centre's_neighbours": [{"atoms": "Si6–O5", "group": "OH(Si), which leaves", "length_ang": 2.273, "bond_order": 0.2, "charge": -0.85, "hydrogen_bonds_accepted": 0}, {"atoms": "Si6–F7", "group": "F", "length_ang": 1.668, "bond_order": 0.54, "charge": -0.64, "hydrogen_bonds_accepted": 0, "angle_from_the_leaving_atom": 84}, {"atoms": "Si6–F8", "group": "F", "length_ang": 1.706, "bond_order": 0.5, "charge": -0.61, "hydrogen_bonds_accepted": 1, "angle_from_the_leaving_atom": 84}, {"atoms": "Si6–F9", "group": "F", "length_ang": 1.653, "bond_order": 0.56, "charge": -0.62, "hydrogen_bonds_accepted": 0, "angle_from_the_leaving_atom": 175}, {"atoms": "Si6–F10", "group": "F", "length_ang": 1.674, "bond_order": 0.54, "charge": -0.63, "hydrogen_bonds_accepted": 0, "angle_from_the_leaving_atom": 79}, {"atoms": "Si6–O12", "group": "OH", "length_ang": 1.717, "bond_order": 0.61, "charge": -0.89, "hydrogen_bonds_accepted": 1, "angle_from_the_leaving_atom": 86}]}, {"point": "saddle 3", "what": "Between the two ends of its descents, Si6–O5 breaks.", "unstable_mode_per_cm": "54i", "that_mode_mostly_changes": ["O5–Si6"], "free_energy_at_25_C_kJ_per_mol": {"ωB97M-V": -25.7, "PBE0-D3(BJ)": -13.1, "r²SCAN-D4": -26.4, "LC-ωPBE-D3(BJ)": -14.4, "CCSD(T)": -15.7, "ωB97M-V in C-PCM": -27.6}, "energy_without_thermal_terms_by_ωB97M-V_kJ_per_mol": -102.3, "note": "By ωB97M-V, with the thermal terms, it lies under a neighbouring minimum, and so is no barrier from that side.", "centre": "Si6", "centre's_charge": 2.01, "centre's_neighbours": [{"atoms": "Si6–O5", "group": "OH(Si), which leaves", "length_ang": 2.431, "bond_order": 0.15, "charge": -0.89, "hydrogen_bonds_accepted": 0}, {"atoms": "Si6–F7", "group": "F", "length_ang": 1.675, "bond_order": 0.54, "charge": -0.63, "hydrogen_bonds_accepted": 0, "angle_from_the_leaving_atom": 83}, {"atoms": "Si6–F8", "group": "F", "length_ang": 1.679, "bond_order": 0.52, "charge": -0.62, "hydrogen_bonds_accepted": 0, "angle_from_the_leaving_atom": 82}, {"atoms": "Si6–F9", "group": "F", "length_ang": 1.683, "bond_order": 0.54, "charge": -0.61, "hydrogen_bonds_accepted": 1, "angle_from_the_leaving_atom": 80}, {"atoms": "Si6–F10", "group": "F", "length_ang": 1.644, "bond_order": 0.57, "charge": -0.62, "hydrogen_bonds_accepted": 0, "angle_from_the_leaving_atom": 176}, {"atoms": "Si6–O12", "group": "OH", "length_ang": 1.712, "bond_order": 0.63, "charge": -0.89, "hydrogen_bonds_accepted": 1, "angle_from_the_leaving_atom": 83}]}, {"point": "the products' complex", "molecules": "SiHOF₄⁻ + SiH₄O₄ + H₂O", "free_energy_at_25_C_kJ_per_mol": {"ωB97M-V": -48.5, "PBE0-D3(BJ)": -44.0, "r²SCAN-D4": -50.8, "LC-ωPBE-D3(BJ)": -40.5, "CCSD(T)": -45.7, "ωB97M-V in C-PCM": -49.7}, "energy_without_thermal_terms_by_ωB97M-V_kJ_per_mol": -120.0, "centre": "Si6", "centre's_charge": 2.05, "centre's_neighbours": [{"atoms": "Si6–O5", "group": "OH(Si), which leaves", "length_ang": 3.917, "bond_order": 0, "charge": -0.94, "hydrogen_bonds_accepted": 0}, {"atoms": "Si6–F7", "group": "F", "length_ang": 1.703, "bond_order": 0.49, "charge": -0.61, "hydrogen_bonds_accepted": 1}, {"atoms": "Si6–F8", "group": "F", "length_ang": 1.645, "bond_order": 0.57, "charge": -0.58, "hydrogen_bonds_accepted": 1}, {"atoms": "Si6–F9", "group": "F", "length_ang": 1.63, "bond_order": 0.6, "charge": -0.6, "hydrogen_bonds_accepted": 0}, {"atoms": "Si6–F10", "group": "F", "length_ang": 1.683, "bond_order": 0.53, "charge": -0.64, "hydrogen_bonds_accepted": 0}, {"atoms": "Si6–O12", "group": "OH", "length_ang": 1.664, "bond_order": 0.7, "charge": -0.88, "hydrogen_bonds_accepted": 1}]}], "barrier": {"at_25_C_kJ_per_mol": {"ωB97M-V": 46.2, "PBE0-D3(BJ)": 48.8, "r²SCAN-D4": 38.4, "LC-ωPBE-D3(BJ)": 43.1, "CCSD(T)": 59.6, "ωB97M-V in C-PCM": 48.7}, "range_over_the_methods_kJ_per_mol": 21.2, "that_range_as_percent_of_ωB97M-V's_barrier": 46, "by_ωB97M-V_it_runs": "from intermediate 1 to saddle 2", "its_parts_by_ωB97M-V_kJ_per_mol": {"energy_in_a_vacuum": 89.3, "the_continuum": -44.1, "zero_point_energy": -7.3, "thermal_enthalpy": -6.4, "minus_T_times_entropy": 14.6}, "the_same_rise_by_the_structures'_B3LYP-D4_kJ_per_mol": 51.9}, "rates": [{"celsius": 25, "barrier_by_ωB97M-V_kJ_per_mol": 46.2, "log10_of_the_rate_per_second_with_1_mol_per_L_of_etchant": {"ωB97M-V": 4.7, "PBE0-D3(BJ)": 4.2, "r²SCAN-D4": 6.1, "LC-ωPBE-D3(BJ)": 5.2, "CCSD(T)": 2.3, "ωB97M-V in C-PCM": 4.3}}, {"celsius": 80, "barrier_by_ωB97M-V_kJ_per_mol": 48.5, "log10_of_the_rate_per_second_with_1_mol_per_L_of_etchant": {"ωB97M-V": 5.7, "PBE0-D3(BJ)": 5.3, "r²SCAN-D4": 6.9, "LC-ωPBE-D3(BJ)": 6.2, "CCSD(T)": 3.7, "ωB97M-V in C-PCM": 5.3}}], "net_reaction": {"about": "That bond's reaction with the neutral reagent, between separate molecules in the continuum with no explicit water, each at 1 mol/L but for water, which is pure. Against eight measured equilibria, ωB97M-V's net reactions are 28 kJ/mol (109%) too favourable for the four in which HF replaces a borate's OH, and 6 (47%) off on average for the rest. Against the NBS tables (Wagman et al., J. Phys. Chem. Ref. Data 11, Suppl. 2, 1982), ωB97M-V in SMD hydrates a lone HF 14 kJ/mol (43%) too weakly, and a water 4 kJ/mol (16%) too strongly, which by itself makes the side with HF too high.", "smiles": "F + O[Si](O)(O)O[Si](F)(F)F >> F[Si](F)(F)F + O[Si](O)(O)O", "free_energy_at_25_C_kJ_per_mol": {"ωB97M-V": -12.5, "PBE0-D3(BJ)": -11.0, "r²SCAN-D4": -15.7, "LC-ωPBE-D3(BJ)": -8.5, "CCSD(T)": -12.9, "ωB97M-V in C-PCM": -8.7}, "energy_without_thermal_terms_by_ωB97M-V_kJ_per_mol": -4.9}, "other_saddles_or_held_points": {"about": "These are the structures' own B3LYP-D4 energies, with no thermal terms, above the reactants' complex. None is on the paths above.", "list": [{"between": ["an adduct", "an adduct"], "is_a_saddle": true, "energy_kJ_per_mol": -11.6, "changing_bonds_ang": ["Si–O 1.77", "F–H 1.08", "O–H 1.28"]}, {"between": ["the reactants' complex", "an adduct"], "is_a_saddle": true, "energy_kJ_per_mol": -2.5, "changing_bonds_ang": ["Si–O 2.73"]}, {"between": ["the reactants' complex", "an adduct"], "is_a_saddle": true, "energy_kJ_per_mol": 7.7, "changing_bonds_ang": ["Si–O 2.51", "F–H 1.46", "O–H 1.03"]}, {"between": ["an adduct", "an adduct"], "is_a_saddle": true, "energy_kJ_per_mol": 16.7, "changing_bonds_ang": ["Si–F 2.13", "F–H 1.10", "O–H 1.26"]}, {"between": ["intermediate 2", "an adduct"], "is_a_saddle": true, "energy_kJ_per_mol": 19.8, "changing_bonds_ang": ["O–H 2.17"]}, {"between": ["intermediate 2", "an adduct"], "is_a_saddle": true, "energy_kJ_per_mol": 25.1, "changing_bonds_ang": ["Si–F 2.69"]}, {"between": ["intermediate 2", "an adduct"], "is_a_saddle": true, "energy_kJ_per_mol": 28.0, "changing_bonds_ang": ["Si–F 2.12", "F–H 1.11", "O–H 1.24"]}, {"between": ["intermediate 3", "an adduct"], "is_a_saddle": true, "energy_kJ_per_mol": 30.7, "changing_bonds_ang": ["Si–F 2.11", "F–H 1.11", "O–H 1.25"]}, {"between": ["intermediate 3", "an adduct"], "is_a_saddle": true, "energy_kJ_per_mol": 30.8, "changing_bonds_ang": ["O–H 2.06"]}]}, "starts_in_the_search": 10718, "series": ["Si–OSi(OH)₃, with OH or F on the centre, in which what changes is the number of F groups on the centre", "SiF–OSi(OH)₃, with F or OSi(OH)₃ on the centre, in which what changes is the number of OSi(OH)₃ groups on the centre", "SiF₃ bound to another Si through O, in which what changes is the group that leaves", "SiF₃ bound to a glass's dopant through O, in which what changes is the group that leaves", "MF₃–OM(OH)₃, in which what changes is the element M", "MF₃–OSi(OH)₃, in which what changes is the element M", "SiF₃–OSi(OH)₃ with each etchant"], "structures_ang": {"the separate cluster": ["O -0.281 1.280 1.276", "Si -0.908 -0.029 0.536", "O -2.305 0.234 -0.246", "O -1.263 -1.268 1.523", "O 0.275 -0.456 -0.522", "Si 1.671 -0.263 -1.237", "F 1.926 1.240 -1.670", "F 1.758 -1.148 -2.545", "F 2.882 -0.685 -0.307", "H -0.795 1.749 1.951", "H -2.367 0.950 -0.896", "H -0.592 -1.604 2.136"], "the reactants' complex": ["O -0.291 -0.536 2.049", "Si -0.498 0.943 1.431", "O 0.849 1.804 1.164", "O -1.385 1.886 2.428", "O -1.283 0.762 -0.020", "Si -1.812 -0.037 -1.272", "F -0.690 -0.607 -2.235", "F -2.632 0.975 -2.194", "F -2.855 -1.184 -0.942", "F -0.355 -2.127 0.182", "O 2.301 0.950 -0.890", "O 1.932 -1.723 -0.888", "H -0.307 -1.277 1.329", "H 1.421 1.518 0.393", "H -2.134 1.486 2.893", "H 2.175 -0.038 -0.915", "H 1.943 1.274 -1.730", "H 2.583 -2.160 -0.319", "H 1.039 -1.910 -0.464"], "held point 1": ["O -0.526 -2.108 -0.791", "Si 0.778 -1.614 0.034", "O 1.864 -0.748 -0.796", "O 1.430 -2.996 0.613", "O 0.264 -0.665 1.294", "Si 0.089 0.695 2.077", "F 1.434 1.413 2.512", "F -0.898 1.745 1.418", "F -0.615 0.353 3.471", "F 1.344 1.604 -0.290", "O -0.757 2.016 -1.687", "O -2.275 -0.190 -1.354", "H -1.212 -1.414 -1.015", "H 1.735 0.263 -0.653", "H 2.318 -2.958 0.999", "H -0.468 2.099 -2.608", "H 0.083 1.877 -1.153", "H -1.739 0.641 -1.475", "H -2.850 -0.014 -0.594"], "intermediate 1": ["O 0.947 -1.053 1.747", "Si 1.279 0.382 1.044", "O 0.337 1.609 1.554", "O 2.779 0.831 1.524", "O 1.215 0.238 -0.577", "Si 0.408 -0.082 -1.962", "F 1.766 0.144 -2.922", "F -0.355 1.128 -2.751", "F 0.287 -1.622 -2.495", "F -1.094 -0.355 -1.113", "O -1.119 -2.443 0.669", "O -2.120 1.693 0.408", "H 0.190 -1.595 1.401", "H -0.572 1.700 1.167", "H 3.492 0.179 1.463", "H -1.321 -1.788 -0.029", "H -1.905 -2.457 1.237", "H -2.273 2.497 -0.111", "H -1.939 0.995 -0.254"], "saddle 1": ["O 1.008 0.158 -2.269", "Si 1.161 0.907 -0.823", "O 2.324 0.236 0.121", "O 1.659 2.423 -1.208", "O -0.267 0.865 -0.077", "Si -1.203 0.564 1.267", "F -0.115 1.385 2.250", "F -2.361 1.713 1.257", "F -1.600 -0.352 2.592", "F -2.089 -0.572 0.351", "O -1.199 -1.434 -2.118", "O 0.737 -1.512 1.455", "H 0.222 -0.445 -2.329", "H 1.966 -0.477 0.700", "H 1.977 2.987 -0.487", "H -1.567 -1.112 -1.267", "H -1.887 -1.249 -2.775", "H 0.471 -2.311 0.974", "H 0.762 -1.775 2.387"], "intermediate 2": ["O -1.006 0.373 -2.987", "Si -0.952 0.247 -1.352", "O -1.804 1.511 -0.730", "O -1.679 -1.200 -1.017", "O 0.518 0.155 -0.732", "Si 1.475 0.973 0.454", "F 2.400 1.569 1.748", "F 1.524 2.439 -0.370", "F 2.890 0.414 -0.281", "F 0.056 1.453 1.308", "O -0.712 -2.144 1.372", "O 1.440 -0.665 1.470", "H -0.736 1.213 -3.388", "H -1.457 1.784 0.141", "H -2.595 -1.345 -1.298", "H 0.604 -1.235 1.430", "H -0.479 -3.084 1.313", "H -1.143 -1.926 0.512", "H 1.656 -0.533 2.407"], "saddle 2": ["O 0.304 2.195 -2.004", "Si -0.175 1.723 -0.512", "O 0.805 2.378 0.630", "O -1.703 2.309 -0.442", "O -0.120 0.097 -0.358", "Si -0.424 -0.875 1.212", "F -1.434 0.421 1.697", "F 0.919 -0.058 1.924", "F -1.714 -1.639 0.438", "F -0.728 -1.681 2.667", "O 0.773 -1.597 -1.792", "O 0.649 -2.155 0.619", "H 1.242 2.119 -2.233", "H 1.061 1.726 1.312", "H -2.213 1.970 0.312", "H 0.819 -2.090 -0.871", "H 0.098 -2.039 -2.336", "H 0.315 -0.687 -1.293", "H 1.525 -2.116 1.030"], "intermediate 3": ["O -2.522 -1.640 -1.345", "Si -1.111 -1.249 -0.626", "O 0.020 -1.857 -1.620", "O -1.073 -1.788 0.907", "O -0.898 0.398 -0.470", "Si 0.062 1.633 1.179", "F -1.448 1.551 1.882", "F 1.455 1.509 0.202", "F 0.746 2.655 2.283", "F -0.486 2.834 0.150", "O 2.390 -0.650 -1.227", "O 0.442 0.126 1.911", "H -3.346 -1.485 -0.859", "H 0.932 -1.467 -1.533", "H -0.525 -1.185 1.483", "H -0.933 0.950 -1.267", "H 1.351 -0.160 1.742", "H 2.818 -0.340 -2.040", "H 2.127 0.165 -0.750"], "saddle 3": ["O -1.106 -2.056 0.869", "Si -1.433 -0.461 0.856", "O -2.473 0.009 -0.321", "O -2.237 -0.013 2.206", "O 0.032 0.270 0.685", "Si 1.408 -0.510 -1.161", "F 2.661 -0.054 -0.149", "F -0.100 -0.798 -1.844", "F 1.228 1.109 -1.586", "F 2.318 -0.943 -2.460", "O 0.360 2.896 0.364", "O 1.262 -2.015 -0.357", "H -0.235 -2.250 0.427", "H -2.121 -0.086 -1.221", "H -1.873 -0.267 3.067", "H -0.449 3.401 0.189", "H 0.715 2.672 -0.517", "H 0.072 1.266 0.670", "H 1.971 -2.170 0.283"], "the products' complex": ["O -3.257 1.631 0.874", "Si -1.790 0.996 0.516", "O -0.763 2.228 0.806", "O -1.726 0.551 -1.063", "O -1.545 -0.304 1.478", "Si 1.329 -1.856 -0.684", "F -0.246 -1.708 -1.315", "F 1.761 -0.524 -1.548", "F 1.463 -3.302 -1.424", "F 2.905 -1.991 -0.108", "O 1.623 2.127 -0.463", "O 0.700 -1.692 0.847", "H -4.025 1.043 0.853", "H 0.122 2.204 0.356", "H -1.247 -0.278 -1.268", "H 1.721 1.248 -0.874", "H 2.367 2.192 0.157", "H -0.746 -0.858 1.296", "H 1.353 -1.706 1.564"]}, "run_times": ["search by a learned potential (OrbMol-v2) plus a model of solvation, 2 runs (12 to 19 atoms): 83 to 1,112 s each on 16 vCPUs (AMD EPYC, Intel Xeon).", "convergence of saddles, with the descents to their ends, by B3LYP-D4 in C-PCM water, in PySCF, 15 runs (19 atoms): 249 to 933 s each on 8 vCPUs (AMD EPYC, Intel Xeon).", "relaxation of the lowest candidates by B3LYP-D4 in C-PCM water, in PySCF, 7 runs (19 atoms): 79 to 531 s each on 8 vCPUs (AMD EPYC, Intel Xeon).", "vibrations by B3LYP-D4 in C-PCM water, in PySCF, 10 runs (12 to 19 atoms): 113 to 547 s each on 16 vCPUs (AMD EPYC, Intel Xeon).", "def2-TZVPD single points in PySCF, in four functionals in SMD water, and in ωB97M-V also in C-PCM and a vacuum, 18 runs (2 to 19 atoms): 11 to 1,149 s each on 4 vCPUs (AMD EPYC, Intel Xeon).", "relaxation of the lowest candidates by B3LYP-D4 in C-PCM water, in PySCF, 5 runs (2 to 12 atoms): 12 to 435 s each on 4 vCPUs (AMD EPYC, Intel Xeon).", "search by a learned potential (OrbMol-v2) plus a model of solvation, 4 runs (2 to 9 atoms): 11 to 398 s each on 4 vCPUs (AMD EPYC, Intel Xeon).", "vibrations by B3LYP-D4 in C-PCM water, in PySCF, 4 runs (2 to 9 atoms): 7 to 62 s each on 4 vCPUs (AMD EPYC)."]}